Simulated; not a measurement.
{"formula": "MgCr3(SO4)6", "space_group": "P1", "property": "magnetic ground state among collinear orders", "method": {"name": "r²SCAN+U (U = 1 eV on Cr)", "program": "dft", "known_error": "On oxides and halides with a U in our tests, it told rightly whether a magnet has a net moment or is an antiferromagnet in 158 of 184, missed measured ordered moments by 0.3 μB on average, and gave an order to 10 of 11 that really have none. Its competing phases and elements may have used any of our builds. Put on one zero, their energies agreed within 0.13 meV per atom in nine of ten, but about one magnetic run in fifty ended in another state."}, "notes": ["The moments are spins alone, and a site's is that within a sphere whose radius is about 0.4 of its atom's shortest bond.", "A label such as Cr1 counts that element's sites, in the structure's order.", "In our tests on oxides, the gap in r²SCAN with a U missed measured ones by 0.5 eV on average, and was about as often too wide as too narrow."], "caution": "Some of these results are doubtful; see the notes after them.", "values": {"magnetic_order": "ferromagnetic", "kind_of_order_is_decided_in_this_method": true, "net_moment_μB_per_formula_unit": 8.0, "magnetisation_T": 0.21, "site_moments_μB": {"Cr1": 2.4, "Cr2": 2.03, "Cr3": 2.42, "O5": -0.03, "O9": -0.03, "O11": -0.09, "O16": -0.05, "O20": -0.04}, "list_of_orders": [{"order": "parallel spins", "energy_meV_per_magnetic_atom": 0}, {"order": "spins opposed in all of the Cr2–Cr3 pairs at 4.62 Å, none of the Cr1–Cr2 pairs at 4.86 Å, none at 4.87 Å and none of the Cr2–Cr3 pairs at 5.47 Å", "energy_meV_per_magnetic_atom": 2.6}, {"order": "spins opposed in none of the Cr2–Cr3 pairs at 4.62 Å, all of the Cr1–Cr2 pairs at 4.86 Å, none at 4.87 Å and none of the Cr2–Cr3 pairs at 5.47 Å", "energy_meV_per_magnetic_atom": 5.6}]}, "structure": {"cell": {"a": 8.202, "b": 8.115, "c": 8.774, "alpha": 62.92, "beta": 63.82, "gamma": 60.91}, "sites": [["Mg", "1a", -0.0065, 0.0139, 0.0083], ["Cr", "1a", 0.1741, 0.5161, 0.2997], ["Cr", "1a", 0.4709, 0.7994, 0.4243], ["Cr", "1a", 0.6811, 0.0129, 0.8088], ["S", "1a", 0.0762, 0.111, 0.6021], ["S", "1a", 0.3019, 0.8934, 0.1155], ["S", "1a", 0.3674, 0.409, 0.6139], ["S", "1a", 0.5474, 0.1992, 0.1173], ["S", "1a", 0.7847, 0.7023, 0.5996], ["S", "1a", 0.861, 0.6444, 0.1051], ["O", "1a", 0.0559, 0.5446, 0.1347], ["O", "1a", 0.116, 0.2732, 0.4422], ["O", "1a", 0.0998, 0.1172, 0.755], ["O", "1a", 0.1555, 0.0911, 0.0814], ["O", "1a", 0.1931, 0.462, 0.7506], ["O", "1a", 0.2109, 0.9171, 0.5709], ["O", "1a", 0.2162, 0.7675, 0.1082], ["O", "1a", 0.3257, 0.8026, 0.2957], ["O", "1a", 0.3383, 0.4363, 0.4476], ["O", "1a", 0.4225, 0.396, 0.1363], ["O", "1a", 0.486, 0.5361, 0.5586], ["O", "1a", 0.4478, 0.059, 0.2552], ["O", "1a", 0.4909, 0.8776, 0.9802], ["O", "1a", 0.5008, 0.2004, 0.6633], ["O", "1a", 0.5677, 0.2065, 0.9383], ["O", "1a", 0.5918, 0.8206, 0.5518], ["O", "1a", 0.7224, 0.6904, 0.273], ["O", "1a", 0.7356, 0.14, 0.1413], ["O", "1a", 0.8001, 0.826, 0.6705], ["O", "1a", 0.7861, 0.5102, 0.7194], ["O", "1a", 0.8175, 0.5364, 0.0485], ["O", "1a", 0.8645, 0.8474, 0.9647], ["O", "1a", 0.8755, 0.1328, 0.6337], ["O", "1a", 0.945, 0.6967, 0.4282]], "relaxed_in": "r²SCAN+U (U = 1 eV on Cr)", "starting_structure": "a calculated one from the Materials Project"}, "ground_state": {"method": "r²SCAN+U", "program": "dft", "energy_above_hull_meV_per_atom": 75}, "notes_on_the_results": {"notes": ["By their coarse meshes of k-points, the list's energies can be several meV off.", "Another structure of this formula, one from the Materials Project in space group R3, lies 62 meV per atom below the crystal.", "This is the lowest state found from 38 collinear starts. The list's distances and energies, per Cr, are from rougher runs with fewer k-points, on the structure relaxed from parallel spins. The list leaves out further states, from +6.6 up.", "The electrons with a U may settle in several states, and this is the lowest that a search found in this cell."]}}